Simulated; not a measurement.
{"series": "A free film of polar orthorhombic (Pca2₁) Hf0.5Zr0.5O2 with (111) faces, 5 layers of cations thick, at its crystal's own lattice, with n × (NH3 taken up) on each face of the cell", "what_changes": "the number n", "about": "These values are gathered from the members' own records, and the series may have further members that aren't given here. A pair of members is compared in the methods that have both. The methods disagree on it if two put it in opposite orders, each by more than any stated margin, and it's otherwise too close to tell if one is within that margin. Signs are counted likewise. A percentage is null where the mean size is within the margin. Agreement between methods doesn't show that they're right.", "quantities": [{"quantity": "the film's energy over the compound's usual crystal, against free NH3 at 0 K, in meV per cation", "methods_and_checks": ["Single points, in VASP unless another code is named, on r²SCAN+rVV10 structures that the learned potential PET-MAD searched, at 0 K with static nuclei. One-shot HSE06 is HSE06's energy and levels on r²SCAN+rVV10's orbitals, without self-consistency. r²SCAN+rVV10's adsorption energies of water, with no vibrations, against 10 heats measured on oxides' powders: 39% off on average (our mark is 25%), and 10 are too large in size; the changes between them are 59% off (mark 50%), and 26 of 33 go the right way. This missed our marks. r²SCAN+rVV10's adsorption energies of water and ammonia, with no vibrations, against 6 from thermal desorption off single faces of TiO2 and MgO: 24% off on average (our mark is 25%), and 5 are too large in size; the changes between them are 40% off (mark 50%), and 6 of 6 go the right way. This met our marks. r²SCAN+rVV10's surface energies with water, against 7 measured on powders: 62% off on average (our mark is 25%), and 0 are too large in size; the changes between them are 92% off (mark 50%), and 13 of 17 go the right way. This missed our marks. A search with twice the effort, from another seed, found a lower form, by over 0.02 J/m², in 3 of 34 films with an ending or moved ions that keep their phase. The largest gain was 0.09 J/m², or 8% of their mean surface energy. The records give the forms so found, but a film with no such start may have missed as much."], "members": [{"member": "n = 1", "note": "Its faces have over 11 μC/cm² of uncancelled charge.", "r²SCAN+rVV10": 361.6, "r²SCAN": 323.1, "PBEsol": 300.9, "LDA": 319.6, "one-shot HSE06": 313.7}, {"member": "n = 3", "note": "Its faces have over 11 μC/cm² of uncancelled charge. The first empty level of the film lies so near the vacuum's that it may be a state of the vacuum.", "r²SCAN+rVV10": 180.4, "r²SCAN": 180.8, "PBEsol": 147.7, "LDA": 85.0, "one-shot HSE06": 207.9}], "agreement": {"margin": 3.0, "all methods": {"on_each_member's_sign": {"agree": 2, "disagree": 0}, "on_each_pair's_order": {"agree": 1, "disagree": 0}}, "r²SCAN against r²SCAN+rVV10": {"on_each_member's_sign": {"agree": 2, "disagree": 0}, "on_each_pair's_order": {"agree": 1, "disagree": 0}, "mean_difference": -19.0, "mean_absolute_difference_as_percent_of_the_mean_size": 7.2, "mean_absolute_difference_in_changes_between_members_as_percent_of_their_mean_size": 21.5}, "PBEsol against r²SCAN+rVV10": {"on_each_member's_sign": {"agree": 2, "disagree": 0}, "on_each_pair's_order": {"agree": 1, "disagree": 0}, "mean_difference": -46.7, "mean_absolute_difference_as_percent_of_the_mean_size": 17.2, "mean_absolute_difference_in_changes_between_members_as_percent_of_their_mean_size": 15.5}, "LDA against r²SCAN+rVV10": {"on_each_member's_sign": {"agree": 2, "disagree": 0}, "on_each_pair's_order": {"agree": 1, "disagree": 0}, "mean_difference": -68.7, "mean_absolute_difference_as_percent_of_the_mean_size": 25.4, "mean_absolute_difference_in_changes_between_members_as_percent_of_their_mean_size": 29.5}, "one-shot HSE06 against r²SCAN+rVV10": {"on_each_member's_sign": {"agree": 2, "disagree": 0}, "on_each_pair's_order": {"agree": 1, "disagree": 0}, "mean_difference": -10.2, "mean_absolute_difference_as_percent_of_the_mean_size": 13.9, "mean_absolute_difference_in_changes_between_members_as_percent_of_their_mean_size": 41.6}}}, {"quantity": "the film's gap, in eV", "methods_and_checks": ["Single points, in VASP unless another code is named, on r²SCAN+rVV10 structures that the learned potential PET-MAD searched, at 0 K with static nuclei. One-shot HSE06 is HSE06's energy and levels on r²SCAN+rVV10's orbitals, without self-consistency. The crystals' ionisation energies in HSE06, one-shot or self-consistent, against 9 from photoemission on oxides and GaN: 7% off on average (our mark is 10%), and 3 are too large in size; the changes between them are 71% off (mark 50%), and 24 of 27 go the right way. This missed our marks. A search with twice the effort, from another seed, found a lower form, by over 0.02 J/m², in 3 of 34 films with an ending or moved ions that keep their phase. The largest gain was 0.09 J/m², or 8% of their mean surface energy. The records give the forms so found, but a film with no such start may have missed as much. With hydrogen on the faces, the levels depend on which of several nearly tied arrangements is lowest. In 33 of our first 94 watered films with several forms, those within 0.1 eV of each other differed by over 0.5 eV in the vacuum's step, and by up to 1.9 eV, or 30% of an ionisation energy. One-shot gaps are wider than self-consistent ones by 10% in TiO2, 32% in CeO2, and within 5% of them in our other compounds that had both."], "members": [{"member": "n = 1", "note": "Its faces have over 11 μC/cm² of uncancelled charge.", "r²SCAN+rVV10": 2.98, "one-shot HSE06": 4.18}, {"member": "n = 3", "note": "Its faces have over 11 μC/cm² of uncancelled charge. The first empty level of the film lies so near the vacuum's that it may be a state of the vacuum.", "r²SCAN+rVV10": 2.48, "one-shot HSE06": 3.15}], "agreement": {"margin": 0.05, "one-shot HSE06 against r²SCAN+rVV10": {"on_each_member's_sign": {"agree": 2, "disagree": 0}, "on_each_pair's_order": {"agree": 1, "disagree": 0}, "mean_difference": 0.935, "mean_absolute_difference_as_percent_of_the_mean_size": 34.2, "mean_absolute_difference_in_changes_between_members_as_percent_of_their_mean_size": 106.0}}}, {"quantity": "the energy of the change from the bare film, against free NH3 at 0 K, in eV for each (NH3 taken up)", "methods_and_checks": ["Single points, in VASP unless another code is named, on r²SCAN+rVV10 structures that the learned potential PET-MAD searched, at 0 K with static nuclei. One-shot HSE06 is HSE06's energy and levels on r²SCAN+rVV10's orbitals, without self-consistency. r²SCAN+rVV10's adsorption energies of water, with no vibrations, against 10 heats measured on oxides' powders: 39% off on average (our mark is 25%), and 10 are too large in size; the changes between them are 59% off (mark 50%), and 26 of 33 go the right way. This missed our marks. r²SCAN+rVV10's adsorption energies of water and ammonia, with no vibrations, against 6 from thermal desorption off single faces of TiO2 and MgO: 24% off on average (our mark is 25%), and 5 are too large in size; the changes between them are 40% off (mark 50%), and 6 of 6 go the right way. This met our marks. r²SCAN+rVV10's surface energies with water, against 7 measured on powders: 62% off on average (our mark is 25%), and 0 are too large in size; the changes between them are 92% off (mark 50%), and 13 of 17 go the right way. This missed our marks. A search with twice the effort, from another seed, found a lower form, by over 0.02 J/m², in 3 of 34 films with an ending or moved ions that keep their phase. The largest gain was 0.09 J/m², or 8% of their mean surface energy. The records give the forms so found, but a film with no such start may have missed as much."], "members": [{"member": "n = 1", "note": "Its faces have over 11 μC/cm² of uncancelled charge.", "r²SCAN+rVV10": -1.48, "r²SCAN": -1.32, "PBEsol": -1.369, "LDA": -1.742, "one-shot HSE06": -1.193}, {"member": "n = 3", "note": "Its faces have over 11 μC/cm² of uncancelled charge. The first empty level of the film lies so near the vacuum's that it may be a state of the vacuum.", "r²SCAN+rVV10": -1.097, "r²SCAN": -0.914, "PBEsol": -0.967, "LDA": -1.363, "one-shot HSE06": -0.751}], "agreement": {"margin": 0.03, "all methods": {"on_each_member's_sign": {"agree": 2, "disagree": 0}, "on_each_pair's_order": {"agree": 1, "disagree": 0}}, "r²SCAN against r²SCAN+rVV10": {"on_each_member's_sign": {"agree": 2, "disagree": 0}, "on_each_pair's_order": {"agree": 1, "disagree": 0}, "mean_difference": 0.171, "mean_absolute_difference_as_percent_of_the_mean_size": 13.3, "mean_absolute_difference_in_changes_between_members_as_percent_of_their_mean_size": 6.0}, "PBEsol against r²SCAN+rVV10": {"on_each_member's_sign": {"agree": 2, "disagree": 0}, "on_each_pair's_order": {"agree": 1, "disagree": 0}, "mean_difference": 0.12, "mean_absolute_difference_as_percent_of_the_mean_size": 9.4, "mean_absolute_difference_in_changes_between_members_as_percent_of_their_mean_size": 5.0}, "LDA against r²SCAN+rVV10": {"on_each_member's_sign": {"agree": 2, "disagree": 0}, "on_each_pair's_order": {"agree": 1, "disagree": 0}, "mean_difference": -0.264, "mean_absolute_difference_as_percent_of_the_mean_size": 20.5, "mean_absolute_difference_in_changes_between_members_as_percent_of_their_mean_size": 1.0}, "one-shot HSE06 against r²SCAN+rVV10": {"on_each_member's_sign": {"agree": 2, "disagree": 0}, "on_each_pair's_order": {"agree": 1, "disagree": 0}, "mean_difference": 0.316, "mean_absolute_difference_as_percent_of_the_mean_size": 24.6, "mean_absolute_difference_in_changes_between_members_as_percent_of_their_mean_size": 15.4}}}, {"quantity": "the vacuum's level beside the polarisation's negative face, over that beside its positive one, in eV", "methods_and_checks": ["Single points, in VASP unless another code is named, on r²SCAN+rVV10 structures that the learned potential PET-MAD searched, at 0 K with static nuclei. One-shot HSE06 is HSE06's energy and levels on r²SCAN+rVV10's orbitals, without self-consistency. It hasn't been checked against measurements. A search with twice the effort, from another seed, found a lower form, by over 0.02 J/m², in 3 of 34 films with an ending or moved ions that keep their phase. The largest gain was 0.09 J/m², or 8% of their mean surface energy. The records give the forms so found, but a film with no such start may have missed as much. With hydrogen on the faces, the levels depend on which of several nearly tied arrangements is lowest. In 33 of our first 94 watered films with several forms, those within 0.1 eV of each other differed by over 0.5 eV in the vacuum's step, and by up to 1.9 eV, or 30% of an ionisation energy."], "members": [{"member": "n = 1", "note": "Its faces have over 11 μC/cm² of uncancelled charge.", "r²SCAN+rVV10": 1.54, "r²SCAN": 1.55, "PBEsol": 1.39, "LDA": 1.4}, {"member": "n = 3", "note": "Its faces have over 11 μC/cm² of uncancelled charge. The first empty level of the film lies so near the vacuum's that it may be a state of the vacuum.", "r²SCAN+rVV10": 1.34, "r²SCAN": 1.34, "PBEsol": 1.2, "LDA": 1.21}], "agreement": {"margin": 0.05, "all methods": {"on_each_member's_sign": {"agree": 2, "disagree": 0}, "on_each_pair's_order": {"agree": 1, "disagree": 0}}, "r²SCAN against r²SCAN+rVV10": {"on_each_member's_sign": {"agree": 2, "disagree": 0}, "on_each_pair's_order": {"agree": 1, "disagree": 0}, "mean_difference": 0.005, "mean_absolute_difference_as_percent_of_the_mean_size": 0.3, "mean_absolute_difference_in_changes_between_members_as_percent_of_their_mean_size": 5.0}, "PBEsol against r²SCAN+rVV10": {"on_each_member's_sign": {"agree": 2, "disagree": 0}, "on_each_pair's_order": {"agree": 1, "disagree": 0}, "mean_difference": -0.145, "mean_absolute_difference_as_percent_of_the_mean_size": 10.1, "mean_absolute_difference_in_changes_between_members_as_percent_of_their_mean_size": 5.0}, "LDA against r²SCAN+rVV10": {"on_each_member's_sign": {"agree": 2, "disagree": 0}, "on_each_pair's_order": {"agree": 1, "disagree": 0}, "mean_difference": -0.135, "mean_absolute_difference_as_percent_of_the_mean_size": 9.4, "mean_absolute_difference_in_changes_between_members_as_percent_of_their_mean_size": 5.0}}}, {"quantity": "the polar shift in the film's middle, as a percentage of the crystal's", "methods_and_checks": ["Single points, in VASP unless another code is named, on r²SCAN+rVV10 structures that the learned potential PET-MAD searched, at 0 K with static nuclei. One-shot HSE06 is HSE06's energy and levels on r²SCAN+rVV10's orbitals, without self-consistency. It hasn't been checked against measurements. A search with twice the effort, from another seed, found a lower form, by over 0.02 J/m², in 3 of 34 films with an ending or moved ions that keep their phase. The largest gain was 0.09 J/m², or 8% of their mean surface energy. The records give the forms so found, but a film with no such start may have missed as much. With hydrogen on the faces, the levels depend on which of several nearly tied arrangements is lowest. In 33 of our first 94 watered films with several forms, those within 0.1 eV of each other differed by over 0.5 eV in the vacuum's step, and by up to 1.9 eV, or 30% of an ionisation energy."], "members": [{"member": "n = 1", "note": "Its faces have over 11 μC/cm² of uncancelled charge.", "r²SCAN+rVV10": 74.0}, {"member": "n = 3", "note": "Its faces have over 11 μC/cm² of uncancelled charge. The first empty level of the film lies so near the vacuum's that it may be a state of the vacuum.", "r²SCAN+rVV10": 78.0}]}]}